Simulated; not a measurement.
{"step": "SiC* → C* + Si*", "face": "PtSi(011)", "about": "Part of a survey of atoms and small clusters of C, B, Si and P, some with N or O, which a precursor or co-reactant might leave in the thermal atomic layer deposition of PtSi on itself. The slab was cut from the crystal at rev-vdW-DF2's lattice (a = 5.657, b = 3.626, c = 5.967 Å), and is 8.2 Å thick, with its lowest 50% of atoms held and Si outermost. In rev-vdW-DF2 it had the lowest surface energy of 37 endings of 9 low-index faces that aren't polar, each in its smallest cell, at chemical potentials midway between those of the film's equilibria with its two neighbouring solids. In rev-vdW-DF2's tests of this slab with Cl, CO and an adatom, a finer k-mesh than the energies' moved an energy of adsorption by up to 0.02 eV (1.4%), and more held layers by 0.11 eV (9.7%), where the percentages are of those energies' mean size.", "method": "Plane-wave PAW DFT in our DFT code. rev-vdW-DF2 made the structures and vibrations, from starts that learned potentials proposed, and r²SCAN+rVV10, optB88-vdW and RPBE are single points on those structures. optB88-vdW is close kin to rev-vdW-DF2, so their agreement shows little, and RPBE has no dispersion, so it binds large fragments too weakly. A star marks what is adsorbed. Each fragment is alone in its cell on a clean face, where a film that grows is crowded and rough. Energies are electronic, with no zero-point energy unless they say so. The slab is Pt48Si48, with its lowest 48 atoms held, in a cell of 1.58 nm² by 22.5 Å, with a dipole correction. Its k-mesh is 2×2 shifted for structures and 2×2 shifted for energies, which are extrapolated from a Gaussian smearing of 0.2 eV. Each energy had a search for lower electronic states. rev-vdW-DF2's also tested for a magnet, and the other methods have spin only where it found one. Wavenumbers are with the slab held still, so by the reduced mass the stretch of a bond to one of its atoms is too low, by up to about half where that atom is much the lighter. Reactants and products are each at their lowest found, and apart, from runs that aren't among those timed here. Atoms count as bonded within 1.22 times the sum of their covalent radii plus 0.1 Å, and hollows of different stacking aren't told apart.", "search": "The learned potential PET-MAD began 18 scans and 40 guesses with the bonds half made, and refined the lowest, which it also tried at 24 other places. Another learned potential climbed from 32 copies of the lowest tops. DFT tried 2 of the lowest paths, and a lower one may exist. Moves between sites and conformers are taken to be faster than the step. One calculator jumped between all these structures, which is the likely cause of any warning on its trajectory's energy.", "known_errors": ["Against 15 barriers of small molecules on Ru, Rh, Ir and NiAl, derived from measurements (three are those of functionals that match molecular beams, one of them RPBE), the mean absolute error was 0.41 eV (46% of the mean size) in rev-vdW-DF2, 0.50 (55%) in r²SCAN+rVV10, 0.35 (39%) in optB88-vdW and 0.16 (18%) in RPBE. On average rev-vdW-DF2 put the 7 from the gas 0.56 eV (77%) too low, the 5 splittings on the surface 0.29 eV (31%) too low and the 3 recombinations 0.28 eV (22%) too high. In rev-vdW-DF2, 29 differences between them of over 0.2 eV (0.87 on average) were 58% off, and 86% had the right sign. So rev-vdW-DF2 missed our pass mark (0.2 eV and 25%, with differences under 50% off and 85% right in sign). RPBE met it. Trends between faces are barely tested. No measured case had a halogen, a precursor or a large ligand, or was on Mo or a silicide.", "No measured case had B, Si, P, a bare cluster or a C–C scission, and the error in an energy of formation grows with each atom.", "A random 162 steps were searched again on PET-MAD alone, about three times as hard and from another seed. In rev-vdW-DF2 its top was over 0.1 eV lower (about 14% of a typical barrier) in 24, and that much higher in 11. Only 10 of the lower ones were converged saddles that lead to the products, and those were at most 0.5 eV lower.", "As a test of the program alone, VASP made r²SCAN+rVV10 single points on the same structures for 1099 steps of smaller fragments without spin. Its barriers differed from our DFT code's by a mean 0.004 eV (0.6% of their mean size), and by at most 0.03."], "outcome": "The top is a saddle that was converged on DFT's forces, with a negative curvature along its mode. DFT relaxations from its two sides gave the structures before and after it. Those could stop at 0.05 eV/Å, so either may be a shelf and no true minimum.", "top_above_the_reactants_eV": {"rev-vdW-DF2": 1.21, "r²SCAN+rVV10": 1.26, "optB88-vdW": 1.27, "RPBE": 1.11, "range": "0.16 eV, 13% of their mean size (0.06 eV without RPBE)"}, "reaction_energy_eV": {"rev-vdW-DF2": 0.85, "r²SCAN+rVV10": 0.63, "optB88-vdW": 0.89, "RPBE": 0.63, "range": "0.26 eV, 35% of their mean size (0.26 eV without RPBE)", "signs": "agree"}, "rates": {"about": "By transition-state theory, at kT/h over the highest in free energy of the top and the two sides, with no tunnelling, diffusion or count of equivalent paths. Where two fragments meet, a constant is per site, and is to be multiplied by both coverages. The adsorbate's atoms vibrate harmonically on a rigid slab, with imaginary modes and those under 50 cm⁻¹ raised to that, which understates the entropy of what is loosely bound.", "°C": [200, 300, 400], "forward": {"rev-vdW-DF2_zero_point_change_to_the_top_eV": -0.05, "rev-vdW-DF2_prefactor_over_the_top_at_300_°C_per_s": "1.6e+13", "log10_rate_constant_per_s": {"rev-vdW-DF2": [0.8, 3.0, 4.5], "r²SCAN+rVV10": [0.2, 2.5, 4.1], "optB88-vdW": [0.1, 2.4, 4.1], "RPBE": [1.8, 3.9, 5.3], "range": [1.7, 1.5, 1.2], "range_without_RPBE": [0.7, 0.6, 0.4]}}, "backward": {"rev-vdW-DF2_zero_point_change_to_the_top_eV": -0.03, "rev-vdW-DF2_prefactor_over_the_top_at_300_°C_per_s": "6.3e+12", "log10_rate_constant_per_s": {"rev-vdW-DF2": [9.2, 9.9, 10.3], "r²SCAN+rVV10": [6.3, 7.4, 8.3], "optB88-vdW": [9.0, 9.7, 10.2], "RPBE": [8.0, 8.9, 9.5], "range": [2.9, 2.5, 2.0], "range_without_RPBE": [2.9, 2.5, 2.0]}}}, "in_rev-vdW-DF2": {"apart": {"SiC*": "C to 2 Pt and 1 Si; Si to 2 Pt and 1 Si", "C*": "C to 2 Pt and 2 Si", "Si*": "Si to 1 Pt and 2 Si"}, "along_the_path": {"before": {"eV_against_the_top_on_the_structures_mesh": -0.71, "parting_C1–Si2_Å": 1.89, "bonded": "C to 1 Pt and 2 Si; Si to 3 Pt and 2 Si"}, "top": {"eV_against_the_top_on_the_structures_mesh": 0.0, "parting_C1–Si2_Å": 2.7, "bonded": "C to 2 Pt and 2 Si; Si to 3 Pt and 2 Si"}, "after": {"eV_against_the_top_on_the_structures_mesh": -0.26, "parting_C1–Si2_Å": 4.24, "bonded": "C to 2 Pt and 2 Si; Si to 2 Pt and 1 Si"}}, "at_the_top": {"bonds_to_the_slab_Å": {"C1–Si(s)": [1.85, 1.87], "C1–Pt(s)": [2.27, 2.51], "Si2–Pt(s)": [2.58, 2.63, 2.98], "Si2–Si(s)": [2.7, 2.86]}, "bader_charge_e": -1.07, "bader_charges_e": {"C1": -1.59, "Si2": 0.52}, "work_function_eV": {"clean": 5.07, "with_it": 4.98}, "d_band_centre_of_the_bonded_atoms_when_clean_eV": -3.46, "largest_move_of_a_slab_atom_Å": 0.22, "wavenumbers_cm-1": "172i 142 186 228 394 700", "structure_Å": "C1 0.00 0.00 0.64; Si2 2.70 0.00 0.77; Pt(s) 1.13 -0.36 -1.31; Pt(s) -1.78 0.63 -1.02; Si(s) 0.24 1.75 0.01; Si(s) -0.93 -1.46 0.00; Si(s) 3.42 -0.12 -1.99; Pt(s) 3.15 -2.39 -0.93; Pt(s) 2.56 2.07 -0.78; Si(s) 5.06 -1.10 0.06"}}, "run_times": ["a search for a fragment's poses with the learned potential PET-MAD (98 atoms): 172 s on 16 vCPUs (Intel Xeon).", "a search for a step's saddles with the learned potential PET-MAD (98 atoms): 363 s on 16 vCPUs (AMD EPYC).", "rev-vdW-DF2 search for a saddle and its ends in our DFT code, with the learned potential PET-MAD choosing the steps (98 atoms): 1,489 s on 16 vCPUs (Intel Xeon).", "rev-vdW-DF2 relaxation of a slab in our DFT code (96 atoms): 43 s on 16 vCPUs (AMD EPYC).", "rev-vdW-DF2 single point on a slab in our DFT code, with a search for lower electronic states, 3 runs (96 to 98 atoms): 43 to 511 s each on 16 vCPUs (AMD EPYC, Intel Xeon).", "r²SCAN+rVV10 single point on a slab in our DFT code, with a search for lower electronic states, 2 runs (96 to 98 atoms): 125 to 204 s each on 16 vCPUs (AMD EPYC).", "optB88-vdW single point on a slab in our DFT code, with a search for lower electronic states, 2 runs (96 to 98 atoms): 51 to 54 s each on 16 vCPUs (AMD EPYC).", "RPBE single point on a slab in our DFT code, with a search for lower electronic states, 2 runs (96 to 98 atoms): 36 to 40 s each on 16 vCPUs (AMD EPYC).", "searches for saddles and their ends with a learned potential, and not DFT (98 atoms): 7 s on one shared H100.", "rev-vdW-DF2 force constants of an adsorbate by finite differences in our DFT code (98 atoms): 266 s on 16 vCPUs (AMD EPYC)."]}